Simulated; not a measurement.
{"formula": "Mn3V(PO4)4", "space_group": "Pm", "property": "band gap", "method": {"name": "HSE06, without phonons or spin–orbit coupling", "program": "dft", "known_error": "In our tests on 44 magnetic insulators of 3d metals, HSE06 missed the measured gap, mostly an edge of absorption, by 0.7 eV on average, and was usually too wide."}, "notes": ["The least direct gap is taken within one spin.", "HSE06 can hold up moments and open a false gap in a compound that is really a metal, as many with one d electron or a mixed valence are.", "Coordinates of k are in the reciprocal axes of the conventional cell.", "The remaining notes are on the crystal's structure and ground state.", "r²SCAN+U can choose the wrong magnetic order, or give one to a crystal that really has none."], "caution": "The crystal's structure or ground state is in some doubt; see the notes after the results.", "values": {"band_gap_eV": 1.7, "gap_type": "indirect", "valence_top_at": "zone-boundary point k = (0, 0, 0.5)", "conduction_bottom_at": "Γ", "least_direct_gap_eV": 1.73, "least_direct_gap_at": "Γ", "sizes_of_the_largest_moments_within_atomic_spheres_μB": {"Mn": 3.32, "V": 1.51}}, "structure": {"cell": {"a": 4.824, "b": 5.908, "c": 9.733, "beta": 90.23}, "sites": [["Mn", "1a", 0, 0, 0], ["Mn", "1a", 0.3506, 0, 0.4952], ["Mn", "1b", 0.4955, 0.5, 0.9301], ["V", "1b", 0.877, 0.5, 0.4432], ["P", "1a", 0.5166, 0, 0.8115], ["P", "1a", 0.8235, 0, 0.3123], ["P", "1b", 0.0196, 0.5, 0.1157], ["P", "1b", 0.3149, 0.5, 0.622], ["O", "1a", 0.139, 0, 0.3344], ["O", "1a", 0.2036, 0, 0.8359], ["O", "1a", 0.5665, 0, 0.6564], ["O", "1a", 0.7728, 0, 0.1569], ["O", "1b", 0.068, 0.5, 0.2693], ["O", "1b", 0.2568, 0.5, 0.775], ["O", "1b", 0.6212, 0.5, 0.5946], ["O", "1b", 0.7061, 0.5, 0.0903], ["O", "2c", 0.1629, 0.2996, 0.5473], ["O", "2c", 0.1656, 0.2976, 0.0446], ["O", "2c", 0.6634, 0.2034, 0.8806], ["O", "2c", 0.682, 0.2048, 0.3831]], "relaxed_in": "r²SCAN+U (U = 1.7 eV on Mn and 1 eV on V)", "starting_structure": "a calculated one from the Materials Project"}, "ground_state": {"method": "r²SCAN+U", "program": "dft", "energy_above_hull_meV_per_atom": 39, "band_gap_eV": 0.34, "magnetic_order": "ferrimagnetic", "kind_of_order_is_decided_in_this_method": false}, "notes_on_the_results": {"notes": ["Both edges belong to the majority spin.", "The remaining notes are on the crystal's structure and ground state.", "The magnetic order is undecided, since the lowest states are too close to rank with confidence.", "The gap depends on the order: in r²SCAN+U and on the same k-points, another state, with opposed spins and no net moment, has a gap that is 0.12 eV wider."]}, "run_times": {"this_property": ["HSE06 single point with band energies (24 atoms, 30 k-points, bands at 7 k-points, spin-polarised): 86 s on 16 vCPUs (AMD EPYC)."]}}